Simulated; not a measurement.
{"formula": "Cs2HgI4", "space_group": "P2_1/m", "property": "surface energy and band edges", "of": {"face": "(0 1 0)", "termination": "I, with Cs2HgI2 at 2.21 Å beneath it as cut"}, "method": {"name": "r²SCAN+rVV10 on a slab, with HSE06 for the band edges that are marked so", "program": "dft", "known_error": "In our tests on ten faces, ionisation energies were on average 0.4 eV off in HSE06 and 0.8 in r²SCAN, and up to 1.1 and 1.7 too low (MgO), and seven faces' affinities 0.3 and 0.4 eV off on average, and up to 0.9 and 1.2; the surface energy is untested."}, "notes": ["The cut isn't flat, but goes round some atoms.", "The cut breaks 10.0 Cs–I (3.89 to 4.33 Å) bonds per nm², for the two new faces together.", "The slab is bare and stoichiometric. A learned potential (PET-OMat) chose its cut and starting positions, from which r²SCAN+rVV10 relaxed it, with its middle held. A reconstruction may have been missed.", "The remaining notes are on the crystal's structure and ground state.", "A measured crystal that otherwise matches it is reported with a distortion to a lower symmetry, which the calculated one lacks.", "The gap of a halide in r²SCAN+rVV10 is typically 25 to 35% too narrow, by our tests.", "With spin–orbit coupling a gap in r²SCAN+rVV10 is usually too narrow, so it needn't be nearer the real one than the gap without."], "values": {"surface_energy_J_per_m2": 0.15, "ionisation_energy_eV": 6.01, "electron_affinity_eV": 3.78, "ionisation_energy_hse06_eV": 6.35, "electron_affinity_hse06_eV": 3.53, "gap_at_face_eV": 2.23, "tensile_surface_stress_averaged_over_directions_N_per_m": -0.1, "outer_atoms_move_out_from_slab_middle_A": {"I": 0.01}}, "structure": {"cell": {"a": 7.735, "b": 8.29, "c": 11.008, "beta": 110.67}, "sites": [["Cs", "2e", 0.1935, 0.25, 0.0357], ["Cs", "2e", 0.2991, 0.25, 0.5915], ["Hg", "2e", 0.8126, 0.25, 0.222], ["I", "2e", 0.5779, 0.25, 0.3635], ["I", "2e", 0.6376, 0.25, 0.9469], ["I", "4f", 0.0514, 0.5169, 0.2863]], "relaxed_in": "r²SCAN+rVV10", "starting_structure": "a calculated one from the Materials Project", "slab": {"atoms": 42, "thickness_A": 24.9, "surface_cell": {"a": 7.74, "b": 11.01, "gamma": 69.3}}}, "ground_state": {"method": "r²SCAN+rVV10", "program": "dft", "energy_above_hull_meV_per_atom": 0, "magnetic_order": "none"}, "notes_on_the_results": {"notes": ["The values leave out spin–orbit coupling, which takes the crystal's gap from 2.23 to 2.05 eV, and can move both band edges."]}, "run_times": {"this_property": ["The learned potential PET-OMat, first guess at the structure, which DFT may not use (14 atoms): 9 s on 4 vCPUs (Intel Xeon).", "The learned potential PET-OMat, screening and relaxations of candidate slabs, 3 runs (at most 128 atoms): from 50 s (1 face) to 7.2 min (14 faces) on 16 vCPUs (AMD EPYC), summing to 8.9 min.", "r²SCAN+rVV10 relaxation in a fixed cell, 6 runs (cell with vacuum): from 34 s (42 atoms, 4 k-points, 4 steps) to 74 s (42 atoms, 6 k-points, 11 steps) on 16 vCPUs (AMD EPYC), summing to 4.5 min.", "r²SCAN+rVV10 single point, 8 runs (cell with vacuum): from 16 s (28 atoms, 6 k-points) to 31 s (42 atoms, 6 k-points) on 16 vCPUs (AMD EPYC), summing to 2.8 min.", "r²SCAN+rVV10 single point, 4 runs: from 12 s (14 atoms, 18 k-points) to 28 s (28 atoms, 4 k-points, cell with vacuum) on 4 vCPUs (AMD EPYC), summing to 73 s.", "r²SCAN+rVV10 single point with band energies, 3 runs (42 atoms, cell with vacuum): from 56 s (6 k-points, bands at 14 k-points) to 67 s (9 k-points, bands at 16 k-points) on 16 vCPUs (AMD EPYC), summing to 3.1 min.", "r²SCAN+rVV10 single point with band energies, 2 runs (14 atoms, bands at 1 k-point): 11 s (12 k-points) and 13 s (18 k-points) on 4 vCPUs (AMD EPYC).", "HSE06 single point with band energies (14 atoms, 18 k-points, bands at 1 k-point): 19 s on 32 vCPUs (AMD EPYC).", "HSE06 single point, 3 runs (28 atoms, 4 k-points, cell with vacuum): 64 to 90 s each on 16 vCPUs (AMD EPYC), summing to 3.7 min.", "Together these used 6.4 vCPU-hours.", "These runs were for 3 cuts of its faces together."]}}